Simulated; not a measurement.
{"property": "adsorption energy", "adsorbate": "O3", "adsorbate_name": "ozone", "adsorbate_formula": "O3", "surface": "bare amorphous Al₂O₃", "series": ["Adsorption of oxidants on bare amorphous Al₂O₃, changing the oxidant", "Adsorption of O3 on bare Al₂O₃, changing its form and face", "Adsorption of O3 on amorphous Al₂O₃, changing how the surface is ended"], "definition": "The energy of the slab with one adsorbate, less those of the relaxed clean slab and the free adsorbate, so that a negative one means binding. It has no zero-point, thermal or spin–orbit term.", "method": "Plane-wave PAW DFT, with a dipole correction and Gaussian smearing of 0.01 eV, extrapolated to none. r²SCAN+rVV10 relaxed the slabs at a cutoff of 570 eV with the Γ point. rev-vdW-DF2, RPBE-D3, HSE06-D3 and ωB97M-V are self-consistent single points on those structures, at 510 eV (570 for ωB97M-V). D3 is the dftd3 library's, with zero damping for RPBE and Becke–Johnson damping for HSE06. The free adsorbate is in a box, at Γ. The DFT code's cutoffs are the middle of a smooth edge, and its single points have its search for lower electronic states. Its runs with the adsorbate are spin-polarised, with a free moment.", "slab": "The slab was cut from a glass that the learned potential PET-MAD-S 1.6 quenched from the melt, and that r²SCAN+rVV10 relaxed to zero stress. Its lower part is held, and carries three split water molecules. That potential placed the water, and annealed the slab, and r²SCAN+rVV10 then chose among several forms. Its cell has 36 Al, 57 O and 6 H, and one adsorbate on one side, which is 0.90 per nm².", "search": "The learned potential PET-MAD with D3 proposed poses from 80 starts and 24 further moves. DFT took a few steps in 10 trials, and went on to relax 4. The search was for the whole molecule, and didn't look for its reactions, whose products may lie much lower. Starts were put in contact, so a barrier may lie between the gas and a structure here.", "known_errors": "Against 25 measured energies of small molecules on bare MgO, TiO₂ and ZnO, r²SCAN+rVV10 passed our check. It missed them by 0.12 eV on average (20% of their mean), always binding too strongly, and changes between like cases by 0.08 eV (23%). The other methods' errors in the energies were 9% in rev-vdW-DF2, 17% in RPBE-D3, 24% in HSE06-D3 and 19% in ωB97M-V. None of those faces was a glass, so this case counts as unchecked. In 76 adsorptions of molecules on silicon and, less often, its oxide and nitride, mostly weak ones, the mean differences from our values corrected to CCSD(T) were 8% (0.05 eV) for r²SCAN+rVV10, 10% for rev-vdW-DF2, 12% for ωB97M-V, 15% for RPBE-D3 and 17% for HSE06-D3. In 70 random cases, two searches that were at least as thorough as this one differed by over 0.05 eV in five (by up to 1.2 eV, or about 50%), and in a sixth only one of them found a minimum with the molecule whole. So a lower structure is missed in a few per cent or more. In 25 cases, 1.3 to 2 times the area moved the energy by 0.02 eV on average (1%), and 0.19 at most. In 27 cases on nine crystalline faces, a slab half as thick again moved it by 0.01 eV on average (1%) and 0.08 at most, but on rutile TiO₂(110) the thickness moved it by up to 0.3 eV (12%). ", "notes": ["This is one patch of 1.1 nm² of one glass, whose sites differ from each other and from other patches'."], "log10_of_the_desorption_rate_per_s": {"about": "Only an estimate, which takes the binding energy for the barrier. Its prefactor of 1e16 per second is assumed, and could be off by two or three powers of ten. Each 0.1 eV of error in the energy is about another, and r²SCAN+rVV10 mostly binds too strongly, so the true rate is probably higher, and may lie outside the range. A reaction may come first.", "150 °C": {"r²SCAN+rVV10": 2, "range_over_the_functionals": [2, 7]}, "300 °C": {"r²SCAN+rVV10": 5, "range_over_the_functionals": [5, 9]}}, "in_r²SCAN+rVV10": {"geometry": {"about": "A bond here is a distance within 0.4 Å of the sum of two covalent radii, or 0.3 Å with H.", "binding": "1 of its O is bonded to 1 Al of the surface.", "bonds_to_the_surface": {"adsorbate O (which had bonds to 1 O) to surface Al (which had bonds to 3 O)": {"ang": [1.87], "bond_index_ICOBI": [0.47]}}, "height_of_its_lowest_O_over_the_outermost_O_ang": 1.57, "its_most_changed_bonds_free_and_adsorbed_ang": {"O–O": [[1.257, 1.378], [1.257, 1.26]]}, "largest_move_in_the_slab_but_for_H_ang": {"Al": 0.36}, "shortest_distance_to_its_periodic_images_ang": 8.77}, "parts_of_the_energy_eV": {"straining_the_slab": 0.7, "straining_the_adsorbate": 0.3, "joining_the_two_in_those_shapes": -2.2}, "rVV10's_term_within_the_whole_eV": -0.13, "bader_charges_e": {"net_on_the_adsorbate's_atoms": -0.5, "at_its_closest_bonds_before_and_after": {"adsorbate O (which had bonds to 1 O)": [-0.12, -0.57], "surface Al (which had bonds to 3 O)": [2.54, 2.58]}}, "dipole_of_the_free_adsorbate_debye": 0.65, "shift_of_the_vacuum_level_on_adsorption_eV": -0.22, "moments_muB": {"free_adsorbate": 0.0, "clean_slab": 0.0, "slab_with_the_adsorbate": 0.0, "of_which_on_the_adsorbate_by_hirshfeld": -0.43, "largest_on_an_atom_of_the_slab": {"O": 0.39}}, "vibrations": {"about": "Harmonic and unscaled. The slab is fixed but for atoms bonded to the adsorbate (unless 6.5 or more times as heavy as their partner), so some modes are partly the slab's. The zero-point change is with all of it fixed. The adsorbed list has only modes with over 12% of their kinetic energy on the adsorbate. Modes against the surface are rough, and those under 100 cm⁻¹ aren't listed.", "free_per_cm": [1244, 1152, 749], "adsorbed_per_cm": [1142, 874, 723, 508, 454, 372, 235, 169, 119], "change_of_zero_point_energy_on_adsorption_eV": 0.05}, "other_relaxed_structures": [{"binding": "2 of its O are each bonded to 1 Al of the surface. Within the slab 1 Al–O bond formed.", "closest_bonds": ["adsorbate O (which had bonds to 1 O) to surface Al (which had bonds to 4 O), 2.01 Å", "adsorbate O (which had bonds to 1 O) to surface Al (which had bonds to 4 O), 2.02 Å"], "energy_from_the_same_zero_eV": -1.17}, {"binding": "1 of its O is bonded to 1 Al of the surface.", "closest_bonds": ["adsorbate O (which had bonds to 1 O) to surface Al (which had bonds to 3 O), 1.82 Å"], "energy_from_the_same_zero_eV": -1.16}], "structure": {"about": "In Å, from the slab's nearest atom, with z along the outward normal.", "cell_ang": [[10.363, 0.0, 0.0], [-0.074, 10.699, 0.0], [0.0, 0.0, 27.0]], "adsorbate": ["O 0.57 -0.09 1.78", "O -0.43 -0.69 2.51", "O -1.13 -1.45 1.80"], "nearest_atoms_of_the_slab": ["Al 0.00 0.00 0.00", "O -1.75 -0.12 0.21", "O -1.83 -2.66 -0.51", "O 0.93 1.28 -0.60", "O 0.57 -1.34 -1.04", "Al -2.83 -1.21 -0.81", "Al 2.53 1.49 -1.20", "Al -0.60 -2.25 -2.01", "Al 2.24 -1.50 -1.50", "O 3.37 -0.17 -1.00"]}}, "orbital_levels_from_the_vacuum_eV": {"about": "A thin slab's edges differ from a thick crystal's, and may be those of either face. An empty level within 1.2 eV of the vacuum is left out.", "r²SCAN+rVV10": {"clean_slab_over_the_whole_zone": {"highest_filled": -7.2, "lowest_empty": -2.87}, "free_adsorbate": {"highest_filled": -8.2, "lowest_empty": -6.0}, "with_the_adsorbate_on_the_mesh": {"highest_filled": -7.09, "lowest_empty": -5.91, "shares_of_those_on_the_adsorbate": [0.0, 0.5]}}, "HSE06": {"clean_slab_over_the_whole_zone": {"highest_filled": -8.03, "lowest_empty": -2.64}, "free_adsorbate": {"highest_filled": -9.38, "lowest_empty": -5.45}, "with_the_adsorbate_on_the_mesh": {"highest_filled": -8.02, "lowest_empty": -5.49, "shares_of_those_on_the_adsorbate": [0.03, 0.42]}}}, "runs_below": "They are those on the slab with its adsorbate, and any that ran out of memory. The references' had like inputs, and are left out with their warnings. The first steps were stopped after six on purpose, which the DFT code can call a failure.", "run_times": ["search for poses with the learned potential PET-MAD-S 1.6.0 and D3 (102 atoms): 814 s on 16 vCPUs (Intel Xeon).", "r²SCAN+rVV10 first steps from several poses in the DFT code, 3 runs (102 atoms): 175 to 380 s each on 8 vCPUs (AMD EPYC, Intel Xeon).", "r²SCAN+rVV10 relaxation, 6 runs (102 atoms): 67 to 214 s each on 8 vCPUs (AMD EPYC, Intel Xeon).", "r²SCAN+rVV10 forces at displaced structures, for vibrations, in the DFT code, 2 runs (102 atoms): 703 to 1,154 s each on 8 vCPUs (Intel Xeon).", "r²SCAN+rVV10 single point, 5 runs (102 atoms): 103 to 369 s each on 8 vCPUs (AMD EPYC, Intel Xeon).", "rev-vdW-DF2 and RPBE single points (102 atoms): 192 s on 8 vCPUs (AMD EPYC).", "HSE06 single point (102 atoms): 696 s on 8 vCPUs (AMD EPYC).", "run in the DFT code that needed more memory: 556 s on 8 vCPUs (AMD EPYC).", "ωB97M-V single point (102 atoms): 1,059 s on 16 vCPUs (AMD EPYC)."]}